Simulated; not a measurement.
{"formula": "Sr2YbNbO6", "space_group": "P2_1/c", "property": "relaxed structure and formation energy", "method": {"name": "r²SCAN", "program": "our DFT code", "known_error": "On oxides and halides in our tests, it missed measured formation enthalpies by 0.07 eV per atom and volumes by 1% on average."}, "notes": ["A learned potential took the relaxation's first steps, and DFT finished it. No distortion of lower symmetry was looked for, except any that an order of spins or orbitals brings, so the crystal may be unstable against one.", "The values with spin–orbit coupling rest on a further run, with no atom moved and the spins started along c. All the others leave it out. In our tests on six compounds, our DFT code and VASP differed by 0.01 eV per atom on average in the coupling's effect on the formation energy.", "The hull is built from a list of measured and predicted phases of these elements, in the same method. Most of those were relaxed by a learned potential and then loosely by DFT, which in a few left the potential's cell as it was.", "In our tests the cohesive energies of 22 transition metals missed by 0.4 eV per atom on average, and a compound carries its elements' errors in proportion.", "A label such as O1 counts that element's sites, in the structure's order.", "The formation energy is relative to fcc Sr (ferromagnetic in r²SCAN, unlike the real metal; the moments lower that metal by about 8 meV per Sr atom), fcc Yb, bcc Nb and O₂ molecules.", "Our list of phases has no other structure of this formula, so none was compared.", "r²SCAN binds trivalent Yb too weakly, by about 0.6 eV for each Yb atom beyond its usual error, and divalent YbCl₂ by 0.4, in our tests against measurement. It also puts Yb's filled 4f levels too high, which narrows the gap of a compound of divalent Yb or closes it.", "Its gap is called direct or indirect in the zone of the magnetic cell, which is twice as large as the crystal's primitive cell and folds its bands.", "Beside the open 4f shell of trivalent Ce, Eu or Yb, the gap in r²SCAN usually opens at the 4f levels, and was 4 to 8 times too narrow in our tests on five oxides.", "With spin–orbit coupling a gap in r²SCAN is usually too narrow, so it needn't be nearer the real one than the gap without.", "r²SCAN can choose the wrong magnetic order, or give one to a crystal that really has none."], "caution": "Some of these results are doubtful; see the notes after them.", "structure": {"cell": {"a": 5.787, "b": 5.833, "c": 10.012, "beta": 125.1}, "sites": [["Sr", "4e", 0.2572, 0.0334, 0.7498], ["Yb", "2a", 0, 0, 0], ["Nb", "2d", 0.5, 0, 0.5], ["O", "4e", 0.1865, 0.0221, 0.2631], ["O", "4e", 0.2659, 0.7023, 0.0385], ["O", "4e", 0.3433, 0.226, 0.0429]], "relaxed_in": "r²SCAN", "before_relaxation": {"source": "a measured one from the Crystallography Open Database", "space_group": "P2_1/c", "cell": {"a": 5.791, "b": 5.822, "c": 10.031, "beta": 125.13}, "sites": [["Sr", "4e", 0.2549, 0.0271, 0.7489], ["Yb", "2a", 0, 0, 0], ["Nb", "2d", 0.5, 0, 0.5], ["O", "4e", 0.192, 0.015, 0.262], ["O", "4e", 0.265, 0.699, 0.035], ["O", "4e", 0.338, 0.227, 0.037]]}}, "values": {"formation_energy_eV_per_atom": -3.295, "energy_above_hull_meV_per_atom": 0, "cohesive_energy_eV_per_atom": 6.2, "band_gap_eV": 1.04, "gap_is_direct": false, "least_direct_gap_eV": 1.05, "density_g_per_cm3": 6.45, "volume_Å3_per_atom": 13.83, "magnetic_order": "antiferromagnetic", "kind_of_order_is_decided_in_this_method": true, "net_moment_μB_per_formula_unit": 0.0, "formation_energy_with_spin_orbit_eV_per_atom": -3.308, "band_gap_with_spin_orbit_eV": 0.81, "dimensions_of_bonding": 3, "is_polar": false, "nearest_neighbours_Å": {"Nb–O": 1.99, "Yb–O": 2.2, "Sr–O": 2.52}, "neighbours": {"Sr": "10 O (8 at 2.52 to 2.91 and 2 at 3.28 to 3.31 Å) [2 more O at 3.45 to 3.49 Å]", "Yb": "6 O (4 at 2.20 and 2 at 2.21 Å) [YbO₆ octahedron]", "Nb": "6 O (2 at 1.99 and 4 at 2.00 Å) [NbO₆ octahedron]", "O1": "1 Nb at 2.00 Å, 1 Yb at 2.20 Å and 4 Sr (2 at 2.52 to 2.64 and 2 at 3.28 to 3.31 Å)", "O2": "1 Nb at 1.99 Å, 1 Yb at 2.20 Å and 3 Sr (1 at 2.55, 1 at 2.79 and 1 at 2.90 Å)", "O3": "1 Nb at 2.00 Å, 1 Yb at 2.21 Å and 3 Sr (1 at 2.53, 1 at 2.77 and 1 at 2.91 Å)"}, "shortest_distances_of_other_pairs_Å": {"Sr–Yb": 3.41, "Sr–Nb": 3.41}, "lowest_mixture_of_other_formulas": [{"formula": "Sr4Nb2O9", "space_group": "P6_3/m", "share_of_atoms": 0.75, "formation_energy_eV_per_atom": -3.182, "structure_is_from": "the Materials Project"}, {"formula": "Yb2O3", "space_group": "Ia-3", "share_of_atoms": 0.25, "formation_energy_eV_per_atom": -3.469, "structure_is_from": "the Materials Project"}], "energy_above_that_mixture_meV_per_atom": -42}, "measured": ["Measured at 295 K: a = 5.791 Å, b = 5.822 Å, c = 10.031 Å and β = 125.13° (Yang et al., Acta Crystallographica B, 1999; COD 2003132). The relaxed volume is the same. In the measured cell, the relaxed fractional coordinates put every atom within 0.06 Å of its measured place.", "Measured: volume 13.83 Å³/atom (295 K, diffraction)."], "notes_on_the_results": {"notes": ["Through its 10 O, Sr shares faces with 2 Sr, 2 Yb and 2 Nb, edges with 4 Sr, 2 Yb and 2 Nb, and corners with 8 Sr. Through its 6 O, Yb shares faces with 4 Sr, edges with 4 Sr, and corners with 6 Nb. Through its 6 O, Nb shares faces with 4 Sr, edges with 4 Sr, and corners with 6 Yb.", "The relaxed crystal is itself among the listed phases, one from the Materials Project, and the Materials Project or the COD lists a sample in its space group.", "Its band edges weren't searched for again with spin–orbit coupling, so its gap with that may be too wide."]}, "run_times": {"relaxation_and_ground_state": ["Our DFT code, r²SCAN single point, 2 runs (20 atoms): 43 s (72 k-points, light settings) and 2.2 min (36 k-points, spin-polarised) on 4 vCPUs (AMD EPYC).", "Our DFT code, r²SCAN single point, 14 runs (spin-polarised): from 31 s (20 atoms, 64 k-points, light settings) to 6.7 min (40 atoms, 80 k-points) on 16 vCPUs (AMD EPYC), summing to 29 min.", "Our DFT code, r²SCAN relaxation, 2 runs (spin-polarised): 4.7 min (20 atoms, 72 k-points, 8 steps) and 15 min (40 atoms, 80 k-points, 6 steps) on 16 vCPUs (AMD EPYC).", "Our DFT code, r²SCAN single point with band energies, 3 runs (40 atoms, spin-polarised): from 2.2 min (12 k-points, bands at 14 k-points) to 7.0 min (80 k-points, bands at 43 k-points) on 16 vCPUs (AMD EPYC), summing to 15 min.", "Our DFT code, r²SCAN+SOC single point with band energies (40 atoms, 12 k-points, bands at 14 k-points): 29 min on 16 vCPUs (AMD EPYC).", "Together these used 25 vCPU-hours."]}}